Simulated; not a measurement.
{"formula": "LiUO2(AsO4)", "space_group": "P-1", "property": "spin–orbit splittings at the band edges", "method": {"name": "r²SCAN with spin–orbit coupling", "program": "dft", "known_error": "In our tests on 11 semiconductors with no atom heavier than tellurium, r²SCAN's split-off energies were typically 5% under the measured ones (in Carrier and Wei, arXiv:cond-mat/0403409), while its gaps are usually too narrow, and its spin splittings have had only one test against measurement (Sakano et al., arXiv:1205.3005)."}, "notes": ["The bands, and so the gap, were made self-consistent with spin–orbit coupling, with no atom moved.", "The crystal has an inversion, which with time reversal keeps every level twofold, so no band's spins are split.", "Coordinates of k are in the reciprocal axes of the conventional cell.", "The remaining notes are on the crystal's structure and ground state.", "Where empty 5f levels set the gap, that in r²SCAN can be far narrower than a hybrid functional's, and we haven't tested it against measurement.", "With spin–orbit coupling a gap in r²SCAN is usually too narrow, so it needn't be nearer the real one than the gap without."], "caution": "The crystal's structure or ground state is in some doubt; see the notes after the results.", "values": {"r²SCAN_gap_without_the_coupling_eV": 2.68, "r²SCAN_gap_with_the_coupling_eV": 2.39, "valence_top_at": "zone-boundary point k = (0, 0.5, 0)", "conduction_bottom_at": "zone-boundary point k = (0.5, 0.5, 0.5)", "valence_spin_splitting_meV": 0, "valence_spin_splitting_coefficient_α_eV_Å": 0, "conduction_spin_splitting_meV": 0, "conduction_spin_splitting_coefficient_α_eV_Å": 0}, "structure": {"cell": {"a": 5.13, "b": 10.116, "c": 11.156, "alpha": 65.22, "beta": 76.4, "gamma": 75.86}, "sites": [["Li", "2i", 0.0422, 0.4077, 0.208], ["Li", "2i", 0.0447, 0.8793, 0.267], ["U", "2i", -0.0017, 0.2212, 0.0198], ["U", "2i", 0.482, 0.2974, 0.4835], ["As", "2i", 0.432, 0.6071, 0.2301], ["As", "2i", 0.4337, 0.0837, 0.2832], ["O", "2i", 0.1573, 0.2726, 0.5878], ["O", "2i", 0.1894, 0.6826, 0.6168], ["O", "2i", 0.2157, 0.7583, 0.1514], ["O", "2i", 0.2259, 0.6192, 0.9646], ["O", "2i", 0.2275, 0.064, 0.0055], ["O", "2i", 0.2301, 0.2153, 0.1754], ["O", "2i", 0.2423, 0.9395, 0.7956], ["O", "2i", 0.2495, 0.3906, 0.8556], ["O", "2i", 0.3218, 0.4484, 0.2697], ["O", "2i", 0.3225, 0.9196, 0.3469], ["O", "2i", 0.4224, 0.1408, 0.4054], ["O", "2i", 0.4341, 0.5943, 0.3861]], "relaxed_in": "r²SCAN", "starting_structure": "a calculated one from the Materials Project"}, "ground_state": {"method": "r²SCAN", "program": "dft", "energy_above_hull_meV_per_atom": 0, "magnetic_order": "none"}, "notes_on_the_results": {"notes": ["Without the coupling, neither edge is a threefold level that lies clear of the other bands, so no split-off energy is given.", "The remaining notes are on the crystal's structure and ground state.", "The ground state's band edges weren't searched for again with spin–orbit coupling, so its gap with that may be too wide."]}, "run_times": {"this_property": ["r²SCAN+SOC single point with band energies (36 atoms, 24 k-points, with a search for the band edges over many further k-points): 26 s on 16 vCPUs (AMD EPYC)."]}}